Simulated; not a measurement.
{"formula": "C6H6Cl2KNO3S", "space_group": "P2_1/c", "property": "one free layer's structure and bands, and the energy to peel it off the crystal", "method": {"name": "r²SCAN+rVV10, with HSE06 for the gap that is marked so", "program": "dft", "known_error": "In our tests its exfoliation energies lay within the wide scatter of measurements for three crystals and 35% under the one measurement for a fourth, the gaps of 11 monolayers were on average a fifth narrower than tunnelling spectra give on a substrate (which itself narrows them), and the ionisation energies of three dichalcogenides were within 0.15 eV of the usual values on a substrate, so that with the narrow gaps their affinities came out 0.4 to 0.6 eV too large, while wide-gap BN's ionisation energy was 1.5 eV too small. Those tests were all without HSE06."}, "notes": ["X lies along the layer's a, and Y along its b.", "The layer's values leave out spin–orbit coupling.", "The shortest contact between the crystal's layers is H–H.", "The layer was relaxed with about 14 Å of vacuum between its images, keeping its symmetry, and wasn't tested for distortions or unstable vibrations. Its cell is converged to about 0.3% by its stress, with any steps made between relaxations in fixed cells.", "The space group and the ground state are the bulk crystal's, as are the sizes of the errors in the later notes, though their warnings about the method hold for the layer too.", "The remaining notes are on the crystal's structure and ground state.", "The gap in r²SCAN+rVV10 is typically 20 to 30% too narrow, by our tests."], "caution": "Some of these results are doubtful; see the notes after them.", "structure": {"free_layer": {"layer_group_in_its_standard_setting": "p2_1/b11", "cell": {"a": 6.541, "b": 9.866, "gamma": 90.0}, "columns": ["element", "x", "y", "height_Å"], "atoms": [["K", 0.1513, 0.1133, -0.928], ["K", 0.6512, 0.3867, -0.928], ["K", 0.3487, 0.6133, 0.928], ["K", 0.8488, 0.8867, 0.928], ["C", 0.4431, 0.4581, -6.437], ["C", 0.9431, 0.0419, -6.437], ["C", 0.3778, 0.3352, -5.91], ["C", 0.8778, 0.1648, -5.91], ["C", 0.4037, 0.5805, -5.793], ["C", 0.9037, 0.9195, -5.793], ["C", 0.2742, 0.3343, -4.697], ["C", 0.7742, 0.1657, -4.697], ["C", 0.2989, 0.579, -4.588], ["C", 0.7989, 0.921, -4.588], ["C", 0.2362, 0.4559, -4.043], ["C", 0.7362, 0.0441, -4.043], ["C", 0.2638, 0.9559, 4.043], ["C", 0.7638, 0.5441, 4.043], ["C", 0.2011, 0.079, 4.588], ["C", 0.7011, 0.421, 4.588], ["C", 0.2258, 0.8343, 4.697], ["C", 0.7258, 0.6657, 4.697], ["C", 0.0963, 0.0805, 5.793], ["C", 0.5963, 0.4195, 5.793], ["C", 0.1222, 0.8353, 5.91], ["C", 0.6222, 0.6647, 5.91], ["C", 0.0569, 0.9581, 6.437], ["C", 0.5569, 0.5419, 6.437], ["O", 0.0149, 0.325, -2.335], ["O", 0.5149, 0.175, -2.335], ["O", 0.265, 0.4891, -1.451], ["O", 0.765, 0.0109, -1.451], ["O", 0.1472, 0.7945, -0.796], ["O", 0.6472, 0.7055, -0.796], ["O", 0.3528, 0.2945, 0.796], ["O", 0.8528, 0.2055, 0.796], ["O", 0.235, 0.9891, 1.451], ["O", 0.735, 0.5109, 1.451], ["O", 0.4851, 0.825, 2.335], ["O", 0.9851, 0.675, 2.335], ["N", 0.4593, 0.9178, -2.425], ["N", 0.9593, 0.5822, -2.425], ["N", 0.0407, 0.4178, 2.425], ["N", 0.5407, 0.0822, 2.425], ["H", 0.4085, 0.2416, -6.436], ["H", 0.9085, 0.2584, -6.436], ["H", 0.4548, 0.6752, -6.227], ["H", 0.9548, 0.8248, -6.227], ["H", 0.2249, 0.2395, -4.261], ["H", 0.7249, 0.2605, -4.261], ["H", 0.2667, 0.6732, -4.072], ["H", 0.7667, 0.8268, -4.072], ["H", 0.0902, 0.737, -1.497], ["H", 0.5902, 0.763, -1.497], ["H", 0.2686, 0.8342, -1.204], ["H", 0.7686, 0.6658, -1.204], ["H", 0.2314, 0.3342, 1.204], ["H", 0.7314, 0.1658, 1.204], ["H", 0.4098, 0.237, 1.497], ["H", 0.9098, 0.263, 1.497], ["H", 0.2333, 0.1732, 4.072], ["H", 0.7333, 0.3268, 4.072], ["H", 0.2751, 0.7395, 4.261], ["H", 0.7751, 0.7605, 4.261], ["H", 0.0452, 0.1752, 6.227], ["H", 0.5452, 0.3248, 6.227], ["H", 0.0915, 0.7416, 6.436], ["H", 0.5915, 0.7584, 6.436], ["S", 0.1134, 0.4568, -2.467], ["S", 0.6134, 0.0432, -2.467], ["S", 0.3866, 0.9568, 2.467], ["S", 0.8866, 0.5432, 2.467], ["Cl", 0.0779, 0.041, -7.926], ["Cl", 0.5779, 0.459, -7.926], ["Cl", 0.2698, 0.9394, -3.659], ["Cl", 0.7698, 0.5606, -3.659], ["Cl", 0.2302, 0.4394, 3.659], ["Cl", 0.7302, 0.0606, 3.659], ["Cl", 0.4221, 0.541, 7.926], ["Cl", 0.9221, 0.959, 7.926]], "relaxed_in": "r²SCAN+rVV10"}, "bulk_crystal": {"cell": {"a": 15.338, "b": 9.75, "c": 6.674, "beta": 100.08}, "sites": [["K", "4e", 0.0615, 0.1112, 0.3766], ["C", "4e", 0.2687, 0.055, 0.8824], ["C", "4e", 0.3046, 0.5595, 0.3019], ["C", "4e", 0.3149, 0.1779, 0.9104], ["C", "4e", 0.3881, 0.551, 0.2501], ["C", "4e", 0.3989, 0.1867, 0.8603], ["C", "4e", 0.4347, 0.0719, 0.7824], ["O", "4e", 0.0516, 0.7001, 0.8651], ["O", "4e", 0.0995, 0.0045, 0.7707], ["O", "4e", 0.1476, 0.1701, 0.0486], ["N", "4e", 0.1631, 0.5903, 0.5964], ["H", "4e", 0.0786, 0.6653, 0.7533], ["H", "4e", 0.0981, 0.7568, 0.9427], ["H", "4e", 0.2683, 0.6554, 0.2826], ["H", "4e", 0.2856, 0.2662, 0.971], ["H", "4e", 0.4174, 0.6395, 0.1901], ["H", "4e", 0.4358, 0.2182, 0.3818], ["S", "4e", 0.1629, 0.0404, 0.9518], ["Cl", "4e", 0.2407, 0.5647, 0.8216], ["Cl", "4e", 0.4586, 0.5804, 0.7703]], "relaxed_in": "r²SCAN+rVV10", "starting_structure": "a measured one from the Crystallography Open Database"}}, "values": {"exfoliation_energy_meV_per_Å2": 16.0, "exfoliation_energy_meV_per_atom": 13, "layer_band_gap_eV": 3.66, "layer_gap_is_direct": null, "layer_least_direct_gap_eV": 3.69, "layer_least_direct_gap_at": "Γ", "layer_band_gap_hse06_eV": 4.65, "layer_ionisation_energy_eV": 6.3, "layer_electron_affinity_eV": 2.65, "layer_magnetic_order": "none", "layer_thickness_between_outermost_nuclei_Å": 15.85, "layer_strain_when_freed_percent": {"least": -2.0, "greatest": 1.2}, "layer_spacing_in_the_crystal_Å": 15.1, "shortest_contact_between_layers_Å": 2.5}, "ground_state": {"method": "r²SCAN+rVV10", "program": "dft", "energy_above_hull_meV_per_atom": 356, "magnetic_order": "none"}, "notes_on_the_results": {"notes": ["The layer changes its shape when it's freed, with atoms moving by up to 0.8 Å.", "The layer's gap comes out indirect, with its valence top at X and its conduction bottom at Γ, but by under 0.1 eV, too little for the method to settle.", "In HSE06, by the DFT code, at the same positions and without spin–orbit coupling, the layer's gap is 4.65 eV, direct or nearly so. The crystal's gap in HSE06 is 4.40 eV."]}, "run_times": {"this_property": ["r²SCAN+rVV10 single point, 9 runs (80 atoms): from 15 s to 23 s (both of those: 24 k-points) on 16 vCPUs (AMD EPYC), summing to 2.9 min.", "r²SCAN+rVV10 relaxation in a fixed cell, 5 runs (80 atoms): from 56 s (24 k-points, 12 steps) to 2.4 min (12 k-points, cell with vacuum, 22 steps) on 16 vCPUs (AMD EPYC), summing to 6.8 min.", "r²SCAN+rVV10 single point with band energies, 2 runs (80 atoms, 12 k-points, cell with vacuum): 65 s (bands at 34 k-points) and 68 s (bands at 36 k-points) on 16 vCPUs (AMD EPYC).", "HSE06 single point (80 atoms, 4 k-points, cell with vacuum): 44 s on 32 vCPUs (AMD EPYC).", "HSE06 single point with band energies (80 atoms, 6 k-points, bands at 2 k-points): 37 s on 32 vCPUs (AMD EPYC).", "Together these used 3.9 vCPU-hours."]}}